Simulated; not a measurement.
{"formula": "C16H12AgClN2O4S", "space_group": "P-1", "property": "spin–orbit splittings at the band edges", "method": {"name": "r²SCAN with spin–orbit coupling", "program": "dft", "known_error": "In our tests on 11 semiconductors with no atom heavier than tellurium, r²SCAN's split-off energies were typically 5% under the measured ones (in Carrier and Wei, arXiv:cond-mat/0403409), while its gaps are usually too narrow, and its spin splittings have had only one test against measurement (Sakano et al., arXiv:1205.3005)."}, "notes": ["The bands, and so the gap, were made self-consistent with spin–orbit coupling, with no atom moved.", "The crystal has an inversion, which with time reversal keeps every level twofold, so no band's spins are split.", "Coordinates of k are in the reciprocal axes of the conventional cell.", "The remaining notes are on the crystal's structure and ground state.", "r²SCAN+rVV10 puts Cu's and Ag's filled d levels too high, so such a compound's gap is typically 0.6 to 1.1 eV too narrow, and can close."], "structure": {"cell": {"a": 7.025, "b": 8.065, "c": 16.248, "alpha": 103.11, "beta": 90.8, "gamma": 116.12}, "sites": [["Ag", "2i", 0.1791, 0.0431, 0.2439], ["C", "2i", 0.0468, 0.4226, 0.3579], ["C", "2i", 0.08, 0.3417, 0.4208], ["C", "2i", 0.1206, 0.6993, 0.7169], ["C", "2i", 0.1692, 0.6181, 0.3661], ["C", "2i", 0.1667, 0.3973, 0.1629], ["C", "2i", 0.2112, 0.3084, 0.008], ["C", "2i", 0.2293, 0.4539, 0.4919], ["C", "2i", 0.2774, 0.3354, 0.0935], ["C", "2i", 0.3219, 0.7318, 0.4361], ["C", "2i", 0.317, 0.255, 0.9441], ["C", "2i", 0.3505, 0.6501, 0.4995], ["C", "2i", 0.397, 0.8296, 0.0976], ["C", "2i", 0.444, 0.7524, 0.9484], ["C", "2i", 0.4504, 0.3041, 0.1145], ["C", "2i", 0.4978, 0.7674, 0.5737], ["C", "2i", 0.5104, 0.7764, 0.0339], ["O", "2i", 0.1237, 0.2853, 0.7576], ["O", "2i", 0.1515, 0.1396, 0.6167], ["O", "2i", 0.4116, 0.4535, 0.6869], ["O", "2i", 0.3953, 0.1884, 0.7329], ["N", "2i", 0.2983, 0.8714, 0.147], ["N", "2i", 0.3855, 0.1357, 0.3649], ["H", "2i", -0.0141, 0.1898, 0.4147], ["H", "2i", 0.0774, 0.3329, 0.9911], ["H", "2i", 0.0787, 0.4668, 0.1422], ["H", "2i", 0.1432, 0.6825, 0.3182], ["H", "2i", 0.185, 0.6165, 0.7414], ["H", "2i", 0.2513, 0.8211, 0.7017], ["H", "2i", 0.2512, 0.3925, 0.5417], ["H", "2i", 0.2803, 0.4938, 0.2192], ["H", "2i", 0.2695, 0.24, 0.8781], ["H", "2i", 0.3109, 0.7781, 0.932], ["H", "2i", 0.4178, 0.8824, 0.4413], ["H", "2i", 0.4966, 0.6719, 0.819], ["S", "2i", 0.0279, 0.8133, 0.807], ["Cl", "2i", 0.2718, 0.2658, 0.6975]], "relaxed_in": "r²SCAN+rVV10", "starting_structure": "a measured one from the Crystallography Open Database"}, "values": {"r²SCAN_gap_without_the_coupling_eV": 2.87, "r²SCAN_gap_with_the_coupling_eV": 2.86, "valence_top_at": "zone-boundary point k = (0, 0.5, −0.5)", "conduction_bottom_at": "zone-boundary point k = (0, 0.5, 0)", "valence_spin_splitting_meV": 0, "valence_spin_splitting_coefficient_α_eV_Å": 0, "conduction_spin_splitting_meV": 0, "conduction_spin_splitting_coefficient_α_eV_Å": 0}, "ground_state": {"method": "r²SCAN+rVV10", "program": "dft", "energy_above_hull_meV_per_atom": 496, "magnetic_order": "none"}, "notes_on_the_results": {"notes": ["Without the coupling, neither edge is a threefold level that lies clear of the other bands, so no split-off energy is given.", "The remaining notes are on the crystal's structure and ground state.", "Its volume ends 5% smaller than in the measured structure from which it began. The calculation leaves out thermal and zero-point expansion."]}, "run_times": {"this_property": ["r²SCAN single point, 2 runs (74 atoms): 14 s (16 k-points) and 32 s (60 k-points) on 16 vCPUs (AMD EPYC).", "r²SCAN single point with band energies, 3 runs (74 atoms, 16 k-points): from 13 s (bands at 15 k-points) to 37 s (bands at 67 k-points) on 16 vCPUs (AMD EPYC), summing to 84 s.", "r²SCAN+SOC single point with band energies (74 atoms, 16 k-points, with a search for the band edges over many further k-points): 46 s on 16 vCPUs (AMD EPYC).", "Together these used 47 vCPU-minutes."]}}